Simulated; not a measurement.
{"material": "amorphous Si₇₇Ti₂₃ oxide", "nominal_atomic_percent": {"O": 66.67, "Si": 25.67, "Ti": 7.67}, "how_its_cells_were_made": "The learned potential PET-MAD-S 1.6 cooled 6 melts of about 102 atoms (starting temperature 4000 to 4400 K) at 89 to 97 K/ps, with its pressure corrected to DFT's, to 45% of their starting temperature, and then to 300 K in a few ps. VASP, in r²SCAN+rVV10 without spin, then relaxed each glass's atoms and volume at 0 K. Springs kept the hot anions from pairing. So fast a quench leaves more disorder than a real glass has, and the composition may really crystallise or unmix.", "cell": "Number 2 of 6. One cell's values scatter about the glass's.", "atoms_in_the_cell": {"O": 68, "Si": 26, "Ti": 8}, "structure": {"method": "A learned potential's quench, last relaxed in r²SCAN+rVV10 by our DFT code.", "cubic_cell_side_angstrom": 11.116, "positions_angstrom": {"O": [[10.46, 0.91, 6.97], [1.37, 4.15, 3.22], [7.93, 7.47, 9.82], [5.58, 2.47, 5.24], [8.63, 0.58, 5.08], [1.38, 4.54, 10.31], [2.62, 0.83, 0.67], [3.23, 5.93, 9.22], [9.4, 8.18, 3.35], [6.61, 5.22, 10.37], [1.44, 2.47, 7.4], [9.17, 6.92, 1.01], [1.53, 6.19, 1.51], [0.32, 9.48, 8.18], [6.04, 7.1, 4.11], [6.6, 2.98, 0.84], [8.87, 2.01, 9.0], [3.99, 4.45, 0.19], [1.6, 1.58, 3.02], [8.4, 10.22, 7.23], [11.11, 2.3, 10.42], [4.13, 10.43, 10.33], [6.37, 8.71, 6.3], [6.61, 0.32, 0.99], [3.11, 10.64, 2.9], [7.56, 10.25, 3.1], [10.11, 3.54, 7.08], [10.21, 11.02, 9.92], [0.57, 7.82, 5.09], [6.09, 4.41, 2.89], [2.32, 0.76, 9.13], [7.9, 5.47, 8.08], [8.05, 1.65, 2.77], [7.02, 3.25, 7.6], [10.29, 8.51, 10.4], [3.34, 8.04, 1.19], [0.23, 2.5, 5.05], [10.61, 5.91, 3.07], [4.35, 4.48, 6.9], [4.03, 1.64, 7.35], [4.55, 9.17, 4.46], [4.16, 4.77, 4.3], [2.06, 7.66, 7.08], [1.45, 9.9, 10.53], [10.45, 9.83, 5.6], [2.14, 9.93, 5.39], [5.73, 6.47, 8.21], [6.13, 0.23, 6.62], [8.08, 9.28, 0.63], [10.1, 10.81, 3.11], [10.85, 4.22, 1.11], [4.0, 8.68, 8.39], [9.82, 4.46, 9.76], [6.29, 9.82, 8.75], [4.2, 7.11, 5.98], [8.07, 5.87, 3.13], [4.11, 2.05, 2.53], [2.02, 5.22, 5.86], [5.69, 9.05, 1.79], [3.28, 3.22, 9.17], [5.5, 6.41, 1.4], [2.82, 2.89, 5.01], [8.86, 1.53, 0.41], [6.86, 5.0, 5.36], [5.31, 8.1, 10.54], [0.95, 8.66, 2.45], [2.75, 7.18, 3.61], [4.05, 0.51, 5.04]], "Si": [[9.47, 10.97, 6.26], [2.62, 11.02, 10.47], [0.02, 9.72, 9.76], [6.98, 9.98, 1.61], [0.55, 5.09, 2.19], [0.01, 2.36, 6.65], [4.96, 9.31, 9.53], [2.75, 2.03, 8.25], [2.96, 4.54, 10.04], [5.35, 8.03, 5.22], [3.35, 4.33, 5.64], [6.79, 10.01, 7.21], [4.98, 1.23, 6.12], [2.13, 7.56, 2.16], [2.89, 0.99, 2.24], [8.86, 8.06, 11.02], [4.94, 7.86, 1.0], [6.69, 5.63, 3.88], [11.05, 3.91, 10.64], [9.76, 1.41, 10.2], [1.46, 2.79, 4.07], [8.62, 0.31, 3.49], [7.04, 6.28, 9.22], [9.3, 6.73, 2.61], [7.48, 1.69, 1.21], [3.43, 10.3, 4.45]], "Ti": [[6.28, 4.71, 7.04], [8.82, 3.7, 8.34], [3.82, 6.98, 7.9], [0.94, 9.06, 6.52], [5.72, 4.66, 0.73], [10.81, 9.2, 3.68], [4.91, 3.19, 3.71], [2.18, 6.93, 5.3]]}}, "density": {"method": "The volume that VASP's r²SCAN+rVV10 gave after the learned potential's quench.", "known_error": "It was 4% from the measured density (root mean square) in 45 oxide glasses and dense films.", "g_per_cm3": 2.66}, "thermal_conductivity": {"method": "Calculated by the harmonic theory of Allen and Feldman, in r²SCAN+rVV10 without spin, by our plane-wave PAW DFT code. That relaxed the cell's atoms again at its volume, to 0.003 eV/Å, and found its force constants by perturbation theory, at 500 eV and Γ. They were interpolated to 4×4×4 wavevectors, with the long-ranged forces of the Born charges. A mode's diffusivity sums its couplings to the others by the heat flux, and we gave that sum's delta function a Gaussian's standard deviation of 1.4 meV, which is four spacings of the lower half of the modes. The modes have Bose–Einstein statistics, and the structure is frozen at every temperature. Anharmonicity, the long free paths of sound waves, any electrons' heat and a film's interfaces are left out.", "known_error": "It usually reads low, and it failed its check on films. For about 55 bulk oxide glasses at room temperature, it gave a median 0.8 of the measured value, and 0.65 to 1.1 for eight in ten. About a quarter of those were measured as diffusivities, which we multiplied by our own heat capacities. For 19 oxide and nitride films the median was 0.8 too, but that range was 0.5 to 1.6, and it predicted the changes between one laboratory's films no better than assuming none. In–Zn and In–Ga–Zn oxides read 0.45 to 0.75, and no oxide of Hf or Zr could be checked. Other temperatures are nearly unchecked, and the cold values can be much lower still, as Si₃N₄'s was at 100 K.", "at_300_k_w_per_m_k": 0.975, "along_x_y_and_z_at_300_k_w_per_m_k": [0.995, 0.953, 0.977], "by_temperature_w_per_m_k": {"100 K": 0.486, "150 K": 0.677, "200 K": 0.809, "250 K": 0.904, "300 K": 0.975, "400 K": 1.07, "500 K": 1.13, "600 K": 1.17}}, "dielectric_response": {"method": "Perturbation theory in r²SCAN+rVV10 by our DFT code, on a shifted 2×2×2 mesh, with the ions' part from the harmonic modes at Γ. One soft mode can dominate that part in a cell.", "known_error": "These weren't themselves checked against measurements. In 356 oxide cells both constants were a median 2% above those of a method in VASP, whose static constant erred by about 25% against measured oxides. That one was 1.6 to 1.8 times too high for five of nine films with much La or Zr, and only 0.4 to 0.6 of the four highest measured constants, those of Nb₂O₅, SrTa₂O₆, LaLuO₃ and a bismuth borate.", "electronic_dielectric_constant": 2.74, "static_dielectric_constant": 6.44, "mean_born_charges_e": {"O": -1.82, "Si": 3.53, "Ti": 3.97}}, "run_times": ["r²SCAN+rVV10 relaxation, perturbation theory with a field and Allen–Feldman sums in our DFT code (102 atoms): 582 s on 16 vCPUs (AMD EPYC)."]}